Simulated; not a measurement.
{"formula": "Tl4PbSe3", "space_group": "P4/ncc", "property": "effective masses", "method": {"name": "r²SCAN+rVV10 without spin–orbit coupling or phonons, as the bare bands' conductivity masses, averaged over each edge's carriers at 300 K", "program": "The DFT code and BoltzTraP2 26.3.1", "known_error": "In our tests on two lead chalcogenides, of whose gaps spin–orbit coupling takes much, masses without it were about four times the measured ones or more."}, "notes": ["A carrier's mass is the harmonic mean over directions.", "The distance to the next band is the least at one k-point, among the states within 0.1 eV of the edge.", "The remaining notes are on the crystal's structure and ground state.", "Without spin–orbit coupling, the gap in r²SCAN+rVV10 of a compound of Pb, Bi or Po can be far wider than the real one, as it is in PbTe and Bi₂Te₃.", "With spin–orbit coupling a gap in r²SCAN+rVV10 is usually too narrow, so it needn't be nearer the real one than the gap without."], "caution": "Some of these results are doubtful; see the notes after them.", "structure": {"origin_choice": 2, "cell": {"a": 8.489, "c": 12.782}, "sites": [["Tl", "16g", 0.0802, 0.6292, 0.0943], ["Pb", "4c", 0.25, 0.25, 0.2154], ["Se", "4c", 0.25, 0.25, 0.4933], ["Se", "8f", 0.0814, 0.9186, 0.25]], "relaxed_in": "r²SCAN+rVV10", "starting_structure": "a calculated one from the Materials Project"}, "values": {"electron_mass_mₑ": 0.19, "electron_masses_by_direction_mₑ": {"in the ab plane": 0.28, "along c": 0.11}, "electron_density_of_states_mass_mₑ": 0.2, "effective_density_of_conduction_states_at_300_K_per_cm3": 2.3e+18, "conduction_bottom_at": "Γ", "distance_to_the_next_conduction_band_eV": 0.45, "hole_mass_mₑ": 0.26, "hole_masses_by_direction_mₑ": {"in the ab plane": 0.42, "along c": 0.15}, "hole_density_of_states_mass_mₑ": 0.28, "effective_density_of_valence_states_at_300_K_per_cm3": 3.8e+18, "valence_top_at": "Γ", "distance_to_the_next_valence_band_eV": 0.57}, "ground_state": {"method": "r²SCAN+rVV10", "program": "dft", "energy_above_hull_meV_per_atom": 0, "magnetic_order": "none"}, "notes_on_the_results": {"notes": ["Spin–orbit coupling, which is left out, takes much of HSE06's gap, so the real masses may be far from these, and even several times lighter.", "Spin–orbit coupling may invert these bands, which would make these masses false."]}, "run_times": {"this_property": ["r²SCAN+rVV10 single point with band energies, 6 runs (32 atoms, 36 k-points): from 28 s (bands at 15 k-points) to 1.9 min (bands at 320 k-points) on 16 vCPUs (Intel Xeon), summing to 8.0 min.", "BoltzTraP2, band interpolation and Boltzmann transport (32 atoms, 3 bands, 313 irreducible k-points): 7 s on 4 vCPUs (Intel Xeon).", "Together these used 2.1 vCPU-hours."]}}